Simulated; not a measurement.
{"formula": "LaAl", "space_group": "Cmcm", "property": "relaxed structure and ground state", "method": {"name": "BLYP", "program": "dft", "in_general": "The crystal is relaxed with density functional theory in a plane-wave PAW code, using BLYP, a GGA functional, with spin. DFT starts from a learned potential's guess (PET-MAD or PET-OMat) where that lies near the starting structure, and from the starting structure too where the guess goes far. A few collinear magnetic orders are tried wherever a moment survives, and the relaxation keeps the starting symmetry unless such an order lowers it. All this is at 0 K, for perfectly ordered crystals, without zero-point energy, spin–orbit coupling, a Hubbard U or long-range dispersion forces."}, "values": {"volume_Å3_per_atom": 28.1, "density_g_per_cm3": 4.9, "formation_energy_eV_per_atom": -0.441, "band_gap_eV": 0.0, "magnetic_order": "none"}, "structure": {"cell": {"a": 9.652, "b": 7.88, "c": 5.911}, "sites": [["La", "8g", 0.1782, 0.3377, 0.25], ["Al", "4a", 0, 0, 0], ["Al", "4c", 0, 0.6988, 0.25]], "relaxed_in": "BLYP", "starting_structure": "a calculated one from the Materials Project", "before_relaxation": {"space_group": "Cmcm", "cell": {"a": 9.471, "b": 7.795, "c": 5.742}, "sites": [["La", "8g", 0.1774, 0.3357, 0.25], ["Al", "4a", 0, 0, 0], ["Al", "4c", 0, 0.6983, 0.25]]}}, "notes_on_the_results": {"notes": ["Relaxed LaAl: space group Cmcm, 8 atoms in the primitive cell, 28.10 Å³ per atom, 4.90 g/cm³", "Neighbours: La has 8 Al at 3.29 to 3.67 Å and 5 La (1 at 3.44, 2 at 3.55 and 2 at 3.91 Å). Al1 has 4 Al (2 at 2.80 and 2 at 2.96 Å) and 8 La (4 at 3.50 and 4 at 3.67 Å) [icosahedron]. Al2 has 2 Al at 2.80 Å (64° apart) and 8 La (2 at 3.29, 2 at 3.32 and 4 at 3.43 Å).", "Formation energy: −0.441 eV per atom, from double hcp La (space group P6_3/mmc) and fcc Al (space group Fm-3m).", "Magnetism: no moments. No lower state came from starting with parallel spins.", "Band gap (BLYP): none, so it is a metal. The density of states at the Fermi level, averaged over about 0.1 eV, is 0.47 per eV per atom."]}, "run_times": {"this_calculation": ["BLYP single point, 5 runs (8 atoms): from 9 s (48 k-points, spin-polarised) to 19 s (420 k-points) on 4 vCPUs (Intel Xeon), summing to 66 s.", "BLYP relaxation (8 atoms, 180 k-points, 6 steps): 24 s on 4 vCPUs (Intel Xeon).", "BLYP single point with band energies (8 atoms, 200 k-points, bands at 197 k-points): 11 s on 16 vCPUs (Intel Xeon).", "Together these used 8.9 vCPU-minutes."]}}